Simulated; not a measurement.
{"formula": "Zr4CuAl", "space_group": "I422", "property": "electric field gradients and quadrupole couplings", "method": {"name": "r²SCAN", "program": "dft", "known_error": "In our tests on 74 crystals, 83 quadrupole couplings of various elements lay typically 10% from the measured ones, and within 25% four times in five, though small ones can be far off."}, "notes": ["The gradients are for atoms at rest. Vzz is the tensor's principal value of largest size. A coupling is the size of eQVzz/h, for the isotope's tabulated quadrupole moment Q (Stone, IAEA, INDC(NDS)-0833, 2021)."], "caution": "Some of these results are doubtful; see the notes after them.", "values": {"sites": {"Zr": {"Vzz_1e21_V_per_m2": 7.97, "asymmetry": 0.92, "isotope": "91Zr", "quadrupole_coupling_size_MHz": 33.9, "highest_NQR_line_MHz": 9.09}, "Cu": {"Vzz_1e21_V_per_m2": 3.0, "asymmetry": 0.0, "Vzz_axis": "along c (towards a neighbouring Al)", "isotope": "63Cu", "quadrupole_coupling_size_MHz": 16.0, "highest_NQR_line_MHz": 7.99}, "Al": {"Vzz_1e21_V_per_m2": 1.3, "asymmetry": 0.0, "isotope": "27Al", "quadrupole_coupling_size_MHz": 4.62, "highest_NQR_line_MHz": 1.39}}}, "structure": {"cell": {"a": 7.006, "c": 4.872}, "sites": [["Zr", "8j", 0.347, 0.847, 0.25], ["Cu", "2a", 0, 0, 0], ["Al", "2b", 0, 0, 0.5]], "relaxed_in": "r²SCAN", "starting_structure": "a calculated one from the Alexandria database"}, "ground_state": {"method": "r²SCAN", "program": "dft", "energy_above_hull_meV_per_atom": 28, "magnetic_order": "none"}, "notes_on_the_results": {"notes": ["By Löwdin's projections, Cu's d orbitals hold 9.65 electrons, and dxy + dx²−y² − (dxz + dyz)/2 − dz² is +0.02, with z along the axis of Vzz. These counts move charge from anions to cations, so they compare only between sites with like neighbours, and to about 0.03 electron. A positive imbalance makes Vzz more positive, but uneven p orbitals, which aren't counted, often outweigh it.", "At Zr and Al, a coarser mesh of k-points may change the gradient by up to a quarter, or by 0.04 × 10²¹ V/m² where it is small.", "Where the asymmetry is near 1, Vzz's sign and axis say little."]}, "run_times": {"this_property": ["r²SCAN single point with electric field gradients (6 atoms, 4,000 k-points): 14 s on 16 vCPUs (AMD EPYC).", "r²SCAN single point with electric field gradients (6 atoms, 13×13×13 k-mesh): 27 s on 4 vCPUs (AMD EPYC).", "r²SCAN single point (6 atoms, 720 k-points): 18 s on 4 vCPUs (AMD EPYC).", "Together these used 6.7 vCPU-minutes."]}}